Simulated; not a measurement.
{"formula": "BaCo4B4", "space_group": "P4_2/n", "property": "electric field gradients and quadrupole couplings", "method": {"name": "r²SCAN", "program": "dft", "known_error": "In our tests on 74 crystals, none a known magnet or with a U, 83 quadrupole couplings lay typically 10% from the measured ones, but small ones can be far off, and in four salts with nearly degenerate d orbitals Fe's Mössbauer splittings were mostly 1.6 to 3 times too large."}, "notes": ["The gradients are for atoms at rest. Vzz is the tensor's principal value of largest size. A coupling is the size of eQVzz/h, for the isotope's tabulated quadrupole moment Q (Stone, IAEA, INDC(NDS)-0833, 2021).", "The gradients are those of the magnetic state, whose order, uneven filling of the orbitals or slight distortion can give a site a gradient or an asymmetry that the structure's symmetry forbids. Where it makes a site's atoms differ, the largest is given. An NQR line leaves out the hyperfine field of that order, which would split it.", "The remaining notes are on the crystal's structure and ground state.", "r²SCAN puts the magnetic metals Cr, Fe and Co too low in energy beside many of their compounds, so one that has been made can seem unstable, most of all where that element is among its competing phases.", "r²SCAN can give a metal moments that are too large, or that the real one lacks, and can choose the wrong order."], "caution": "Some of these results are doubtful; see the notes after them.", "structure": {"origin_choice": 2, "cell": {"a": 7.3, "c": 3.735}, "sites": [["Ba", "2a", 0.25, 0.25, 0.25], ["Co", "8g", 0.1185, 0.6401, 0.1457], ["B", "8g", 0.0527, 0.9145, 0.1452]], "relaxed_in": "r²SCAN", "starting_structure": "a guess, made by putting other elements into a known structure and scaling its cell"}, "values": {"sites": {"Ba": {"Vzz_1e21_V_per_m2": 26.2, "asymmetry": 0.0, "isotope": "137Ba", "quadrupole_coupling_size_MHz": 150, "highest_NQR_line_MHz": 74.9}, "Co": {"Vzz_1e21_V_per_m2": -1.89, "asymmetry": 0.75, "isotope": "59Co", "quadrupole_coupling_size_MHz": 19.2, "highest_NQR_line_MHz": 3.86}, "B": {"Vzz_1e21_V_per_m2": 1.27, "asymmetry": 0.57, "Vzz_axis": "at right angles to c", "isotope": "11B", "quadrupole_coupling_size_MHz": 1.25, "highest_NQR_line_MHz": 0.655}}}, "ground_state": {"method": "r²SCAN", "program": "dft", "energy_above_hull_meV_per_atom": 159, "magnetic_order": "ferromagnetic"}, "notes_on_the_results": {"notes": ["By Löwdin's projections, B's p orbital along the axis of Vzz holds 0.75 electrons, and the two across it 0.92 each on average. These counts move charge from anions to cations, so they compare only between sites with like neighbours, and to about 0.03 electron. In our tests an imbalance of under 0.2 electron followed the gradient poorly.", "At Ba and Co, a coarser mesh of k-points may change the gradient by up to a quarter, or by 0.04 × 10²¹ V/m² where it is small."]}, "run_times": {"this_property": ["r²SCAN single point with electric field gradients, 2 runs (18 atoms, spin-polarised): 42 s (980 k-points) and 47 s (450 k-points) on 16 vCPUs.", "r²SCAN single point (18 atoms, 512 k-points, spin-polarised): 37 s on 16 vCPUs (AMD EPYC).", "Together these used 34 vCPU-minutes."]}}